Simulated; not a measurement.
{"formula": "NiRu2Ga3", "space_group": "Cmmm", "property": "Mössbauer parameters", "of": {"nucleus": "99Ru"}, "method": {"name": "r²SCAN", "program": "dft", "known_error": "In our tests its isomer shifts missed 11 measured ones by 0.06 mm/s on average, of a range of 1.9."}, "notes": ["The parameters are for atoms at rest. Velocities are for the γ ray of 89.4 keV. The coupling is eQVzz, for the excited level's tabulated quadrupole moment Q of +231 mb (Stone, IAEA, INDC(NDS)-0833, 2021).", "The isomer shift is against Ru metal, from the density at the nucleus by a straight line that is fitted to the measured shifts of 11 sites. Four of those are complex ions, which we calculated in salts of our own choice. We haven't compared this nucleus's calculated couplings with measured ones.", "Where the asymmetry is near 1, the signs and Vzz's axis say little."], "values": {"sites": {"Ru": {"isomer_shift_mm_per_s": -0.61, "quadrupole_coupling_mm_per_s": 0.01, "Vzz_1e21_V_per_m2": 0.148, "asymmetry": 0.94, "Vzz_axis": "along c"}}}, "structure": {"cell": {"a": 4.108, "b": 12.458, "c": 3.056}, "sites": [["Ni", "2a", 0, 0, 0], ["Ru", "4i", 0, 0.3406, 0], ["Ga", "2c", 0.5, 0, 0.5], ["Ga", "4j", 0, 0.1675, 0.5]], "relaxed_in": "r²SCAN", "starting_structure": "a guess, made by putting other elements into another crystal's structure, and relaxing or resizing it with learned potentials"}, "ground_state": {"method": "r²SCAN", "program": "dft", "energy_above_hull_meV_per_atom": 0, "magnetic_order": "none"}, "notes_on_the_results": {"notes": ["By Löwdin's projections, Ru's d orbitals hold 7.60 electrons, and dxy + dx²−y² − (dxz + dyz)/2 − dz² is +0.07, with z along the axis of Vzz. These counts move charge from anions to cations, so they compare only between sites with like neighbours, and to about 0.03 electron. A positive imbalance makes Vzz more positive, but uneven p orbitals, which aren't counted, often outweigh it."]}, "run_times": {"this_property": ["r²SCAN single point with electric field gradients (6 atoms, 5,100 k-points): 20 s on 16 vCPUs (AMD EPYC).", "r²SCAN single point with electric field gradients (6 atoms, 2,496 k-points): 29 s on 4 vCPUs (AMD EPYC).", "r²SCAN single point (6 atoms, 1,056 k-points): 23 s on 4 vCPUs (AMD EPYC).", "Together these used 8.8 vCPU-minutes."]}}